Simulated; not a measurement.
{"formula": "TlHgCl3", "space_group": "Pnma", "property": "an insulator's optical gap, which is its quasiparticle gap less the exciton's binding", "method": {"name": "G₀W₀ with the Bethe–Salpeter equation, starting from the crystal as relaxed in r²SCAN+rVV10", "program": "dft", "as_run": ["Optical gap by G₀W₀ and the Bethe–Salpeter equation, in the DFT code, from r²SCAN's states on its structure from r²SCAN+rVV10. Spin–orbit coupling, phonons and the ions' screening are left out."], "by_quantity": ["optical gap: G₀W₀ and the Bethe–Salpeter equation, for the lowest exciton, which may be dark or indirect"], "in_general": "The lowest singlet exciton's binding energy is taken off G₀W₀'s gap from r²SCAN, which copper can make 1 eV too low. Spin–orbit coupling, phonons and the ions' screening are left out. The result missed 45 measured optical gaps above 3 eV by 0.4 eV on average, against HSE06's 0.8. It was 0.3 eV too high in d⁰ and f⁰ oxides under 5 eV, probably partly because our basis is incomplete, and averaged 0.3 too low above 5 eV. The DFT code calculates the quasiparticle levels and solves the equation. Our own scripts extrapolate both in k-points and basis, subtract the binding from the gap, and use the Wannier–Mott formula for an exciton that is too wide.", "caveats": ["No parameter was fitted to measurement, but r²SCAN is G₀W₀'s usual start here because it came nearest to measured gaps in tests, which may have included this crystal."]}, "notes": ["Optical gap by G₀W₀ and the Bethe–Salpeter equation, in the DFT code, from r²SCAN's states on its structure from r²SCAN+rVV10. Spin–orbit coupling, phonons and the ions' screening are left out."], "caution": "Some of these results are doubtful; see the notes after them.", "values": {"optical_gap_by_G₀W₀_and_the_Bethe–Salpeter_equation_in_eV": 3.9, "energy_of_the_lowest_direct_exciton_by_G₀W₀_and_the_Bethe–Salpeter_equation_in_eV": 3.9, "excess_of_the_least_direct_gap_over_the_band_gap_by_G₀W₀_before_the_exciton_in_eV": 0, "binding_energy_of_the_exciton_that_the_optical_gap_counts_in_eV": 0.44, "band_gap_by_G₀W₀_before_the_exciton_in_eV": 4.34, "is_found_to_have_a_dark_or_weak_lowest_exciton_with_no_bright_line_within_0.4_eV_(counted_as_no_if_its_brightness_isn't_calculated)": false}, "structure": {"cell": {"a": 8.911, "b": 4.275, "c": 14.072}, "sites": [["Tl", "4c", 0.0601, 0.25, 0.1704], ["Hg", "4c", 0.3268, 0.25, 0.95], ["Cl", "4c", 0.2201, 0.25, 0.7909], ["Cl", "4c", 0.3441, 0.25, 0.5134], ["Cl", "4c", 0.4594, 0.25, 0.1044]], "relaxed_in": "r²SCAN+rVV10", "starting_structure": "a calculated one from the Materials Project"}, "notes_on_the_results": {"notes": ["Band gap by G₀W₀: 4.34 eV, direct, at the zone-boundary point k = (0, 0, 0.5). Other k-points, in another valley or along a flat band, lie so near an edge in energy that whether the gap is direct is too close to tell. Taken at face value, the valence band is about as high at a point near k = (0.25, 0, 0) as at the zone-boundary point k = (0, 0, 0.5). Here k is in the reciprocal axes of the conventional cell.", "On r²SCAN's bands, all moved by one shift, the equation binds the lowest singlet exciton by 0.44 eV below the least direct gap, with an electronic permittivity of 3.88 in the random-phase approximation, after numerical corrections to the 0.44 and 0.41 eV that meshes of 36 and 64 k-points give. G₀W₀'s own levels, by a run on a coarse mesh, hardly change that.", "The lowest singlet is dark, with an oscillator strength under 0.0001 per nm³. It sets the optical gap all the same, since it can still absorb a little, by itself or with a phonon. Where the first bright line lies isn't settled.", "Optical gap: 3.90 eV, with a numerical error of about 0.07 eV."], "on_the_method": {"uncertainty_of_the_calculation": {"optical gap": "0.07 eV"}}}, "run_times": {"this_calculation": ["G₀W₀@r²SCAN quasiparticle energies with their ground state, 3 runs (20 atoms): from 22 s (6 k-points, 1,325 bands, 100 eV screening cutoff) to 61 s (2 k-points, 2,704 bands, 165 eV screening cutoff) on 16 vCPUs (AMD EPYC), summing to 2.1 min.", "G₀W₀@r²SCAN quasiparticle energies with their ground state, 2 runs (20 atoms, 2 k-points): 26 s (1,325 bands, 100 eV screening cutoff) and 42 s (1,434 bands, 105 eV screening cutoff) on 4 vCPUs (AMD EPYC).", "G₀W₀@r²SCAN quasiparticle energies with their ground state (20 atoms, 2 k-points, 5,227 bands, 260 eV screening cutoff): 90 s on 60 vCPUs (AMD EPYC).", "r²SCAN+rVV10 single point with band energies (20 atoms, 16 k-points, bands at 5 k-points): 9 s on 4 vCPUs (AMD EPYC).", "r²SCAN single point, 2 runs (20 atoms): 16 s (16 k-points) and 35 s (72 k-points) on 4 vCPUs (AMD EPYC).", "r²SCAN single point with band energies, 3 runs (20 atoms): from 16 s (72 k-points, bands at 53 k-points) to 21 s (16 k-points, bands at 60 k-points) on 16 vCPUs (AMD EPYC), summing to 53 s.", "r²SCAN single point with band energies, 4 runs (20 atoms): from 8 s (16 k-points, bands at 2 k-points) to 25 s (16 k-points, bands at 17 k-points) on 4 vCPUs (AMD EPYC), summing to 71 s.", "r²SCAN DFPT permittivity and Born charges with their ground state (20 atoms, 48 k-points): 3.0 min on 16 vCPUs (AMD EPYC).", "BSE@r²SCAN singlet and triplet excitons with their ground state and RPA screening, 4 runs (20 atoms, 26 valence and 6 conduction bands, 430 empty bands in the screening, 50 eV screening cutoff): from 2.6 min (30 k-points) to 9.4 min (64 k-points) on 16 vCPUs (AMD EPYC), summing to 27 min.", "BSE@r²SCAN singlet and triplet excitons with their ground state and RPA screening (20 atoms, 30 k-points, 60 valence and 25 conduction bands, 1,405 empty bands in the screening, 110 eV screening cutoff): 11 min on 32 vCPUs (AMD EPYC).", "BSE@G₀W₀@r²SCAN singlet exciton with its quasiparticle energies and ground state (20 atoms, 36 k-points, 26 valence and 6 conduction bands, 1,217 empty bands in the screening, 100 eV screening cutoff): 96 min on 16 vCPUs (AMD EPYC).", "r²SCAN+SOC single point with band energies (20 atoms, 16 k-points, with a search for the band edges over many further k-points): 36 s on 16 vCPUs (AMD EPYC).", "Together these used 42 vCPU-hours."]}}